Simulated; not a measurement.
{"formula": "NpTiS3", "space_group": "Pnma", "property": "Bader charges", "method": {"name": "r²SCAN, with Bader's analysis of the density", "program": "our DFT code", "known_error": "In our tests on over 100 crystals, our DFT code's and VASP's mean charges of an element differed by 0.01 e in the median, and by about 0.3 e at most, in perchlorates, where our DFT code's match a calculation with all the electrons."}, "notes": ["A Bader charge is not an oxidation state: in a salt it's usually smaller, and in an alloy it also counts how the atoms share the space.", "Our own script averages the atoms' charges, and gives any maximum of the density on a bond between two like atoms of a non-metal or metalloid to those atoms.", "Electrons between the atoms, as in an electride, count as an atom's unless the density has a maximum there.", "The values leave out spin–orbit coupling.", "The remaining notes are on the crystal's structure and ground state.", "A partly filled 5f shell has several states in r²SCAN, and a calculation can end in one that is up to 0.1 eV per atom above the lowest, with another gap and another ranking of the magnetic orders.", "The ground state's moments on neptunium are the spins alone, without the orbital moments that spin–orbit coupling brings. The real moments on neptunium, and their order, may be quite different, or they may vanish.", "r²SCAN puts the filled 5f levels of neptunium too high and the empty ones too low, which can close a gap.", "Without a U, r²SCAN can turn an insulating sulfide or selenide with moments into a metal, as r²SCAN did GaV₄S₈ in our tests, though most such metals had no gap in HSE06 either.", "r²SCAN can give a metal moments that are too large, or that the real one lacks, and can choose the wrong order."], "values": {"mean_charges_e": {"Np": 1.87, "Ti": 1.71, "S": -1.19}, "mean_basin_volumes_Å3": {"Np": 19.7, "Ti": 9.4, "S": 22.5}}, "structure": {"cell": {"a": 7.856, "b": 3.732, "c": 13.176}, "sites": [["Np", "4c", 0.0853, 0.25, 0.1724], ["Ti", "4c", 0.3532, 0.25, 0.9507], ["S", "4c", 0.1971, 0.25, 0.7882], ["S", "4c", 0.3397, 0.25, 0.508], ["S", "4c", 0.474, 0.25, 0.1161]], "relaxed_in": "r²SCAN", "starting_structure": "a calculated one from the Alexandria database"}, "ground_state": {"method": "r²SCAN", "program": "our DFT code", "energy_above_hull_meV_per_atom": 31, "magnetic_order": "antiferromagnetic"}, "run_times": {"this_property": ["Our DFT code, r²SCAN single point with Bader charges (20 atoms, 240 k-points, spin-polarised): 9.3 min on 16 vCPUs (Intel Xeon)."]}}